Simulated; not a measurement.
{"material": "amorphous SiO₂/largely crystalline HfO₂ with an oxide layer of 50% Ce and 50% Mg", "family": "dipole layers between amorphous silica and largely crystalline hafnia", "design": {"dopant": "Ce", "codopant": "Mg", "share": 50}, "added_cations_1e14_per_cm2": {"Ce": 3.63, "Mg": 3.63}, "method": "Learned potentials made this structure. NEP89 quenched the two films, and PET-MAD relaxed them, and then, with every mass set to 25 u, melted the middle of the stack at 5000 K, held it at 3200 K for 4.5 ps, cooled it to 1400 K in 9 ps and then to 100 K, and relaxed it. r²SCAN at 500 eV (PAW, Γ point, dipole correction) then relaxed it for up to 12 steps, towards 0.12 eV/Å. Atoms tagged 0 stayed where the potentials put them, and those tagged 2 moved as one body. The undoped stacks' and crystalline oxides' values were calculated beforehand in the DFT code, with the same PAW files. A threshold shift is the vacuum step of a blank, which is the same stack with a layer of HfO₂, less this stack's.", "check_against_measurements": "This method missed its check: for six elements, differences between mean shifts were 0.32 V off, where 0.25 was allowed and predicting no change gives 0.44. That supports a large change's direction, and not its size. The other quantities are unchecked. No measured shift was compared for Ce.", "limits": "There is no silicon channel, gate metal or fixed charge, and the layer was put at the interface by hand. The potentials have no explicit long-range electrostatics. PET-MAD's energies favour large dipoles more than r²SCAN's do, so it probably exaggerates differences between layers. The slab's free faces can set its gap. The melt's height is fixed by an assumed volume for each oxide, which the added thickness mostly repeats.", "note": "This is one small glass. Its step scatters from glass to glass by 0.6 to 1.2 V, depending on the layer, so only the mean of many is a prediction. A state's shares are as the DFT code divides it among the atoms, and another division would give other shares.", "zero_of_the_shifts": "The blank only adds HfO₂ to HfO₂, which should shift nothing, yet its vacuum step lies 0.26 ± 0.05 V from that of the stack with no layer, for an unknown cause. So the zero of these shifts is unsure by about that much, and those from the blank were mostly more negative than the measured ones.", "threshold_shift_of_all_cells_V": {"mean": -0.422, "standard_error": 0.064, "cells": 125, "mean_from_the_stack_with_no_layer": -0.147}, "r2SCAN": {"vacuum_step_hafnia_less_silica_eV": -0.931, "slab_gap_eV": 0.983, "highest_filled_state_shares": {"Si": 0.0, "O": 0.95, "Hf": 0.05, "Mg": 0.0, "Ce": 0.0}, "lowest_empty_state_shares": {"Si": 0.0, "O": 0.04, "Hf": 0.0, "Mg": 0.0, "Ce": 0.96}, "threshold_shift_V": -1.002, "largest_force_left_eV_per_angstrom": 0.055, "dopants": {"Ce": {"effective_coordination_number": 4.63, "oxygen_bond_angstrom": 2.21, "share_of_its_oxygens_on_Si": 0.62, "share_of_its_oxygens_on_Hf": 0.52}, "Mg": {"effective_coordination_number": 4.07, "oxygen_bond_angstrom": 2.036, "share_of_its_oxygens_on_Si": 0.62, "share_of_its_oxygens_on_Hf": 0.38}}, "Si_O_Si_bridges": 39, "oxygens_on_one_Si": 18, "O_O_bonds": 0}, "structure_from_the_learned_potentials": {"cell_angstrom": [10.5, 10.5, 29.0], "elements": "Si O O O O Si Si O O O Si O Si O O Si Si O Si Si O O O O O O O Si O O Si O O O O O O O Si O Si Si O O Si O Si O O O O Si O O O O Si O O O Si O O Si O O Si O O Si Si Si O Hf Hf O O O O O O O O Hf O Hf O O O O O Hf O Hf O Hf O O O O O Hf Hf O O Hf Hf O O O O O Hf Hf O O O O Hf Hf O O O O Hf Hf O O O O Hf Hf O O Hf Hf O Hf Hf O O O Hf O O O O O O Mg Mg O O O Ce O O O Mg O Ce Mg Ce Ce", "tags": "00000101101101110010101010110010110000110110010101101101111000011010010022122212111111222121212112212111221211122211112212211211122222211221221111111111111111111111", "positions_angstrom": [[2.89, 8.423, 5.866], [7.888, 6.806, 6.215], [8.286, 2.009, 7.193], [9.665, 8.575, 5.718], [4.387, 8.602, 5.291], [6.595, 9.444, 13.428], [6.776, 9.222, 8.748], [4.222, 3.609, 9.771], [2.436, 8.757, 13.874], [8.072, 8.752, 7.884], [0.784, 9.093, 13.713], [7.742, 5.515, 10.731], [1.938, 3.24, 6.933], [3.086, 0.17, 12.136], [0.413, 8.575, 12.221], [8.26, 6.583, 9.645], [1.843, 8.073, 8.408], [3.144, 2.26, 6.454], [0.085, 8.504, 10.654], [1.388, 6.0, 6.408], [6.042, 2.092, 10.693], [4.971, 0.527, 5.701], [0.657, 0.213, 13.904], [1.742, 9.541, 5.509], [6.973, 7.695, 9.568], [8.966, 5.626, 8.403], [9.652, 7.246, 10.269], [4.255, 3.903, 14.799], [0.643, 9.047, 7.866], [0.4, 2.81, 6.629], [9.986, 0.904, 10.217], [2.182, 4.626, 6.17], [3.85, 8.132, 11.609], [3.582, 2.819, 13.781], [7.006, 9.18, 5.456], [5.868, 2.868, 6.146], [1.496, 6.551, 7.94], [10.315, 5.756, 6.111], [3.636, 6.492, 11.611], [9.937, 5.388, 12.713], [8.16, 8.385, 6.29], [7.124, 0.922, 10.985], [6.989, 0.161, 12.397], [10.125, 0.452, 6.239], [8.85, 5.644, 6.779], [1.852, 3.766, 11.153], [0.329, 9.528, 6.328], [1.587, 8.267, 9.99], [4.987, 1.571, 8.205], [6.812, 10.376, 9.794], [2.591, 6.217, 12.815], [9.874, 1.693, 7.21], [8.593, 1.544, 10.759], [7.054, 7.979, 12.965], [2.157, 7.042, 5.431], [4.923, 9.529, 13.625], [9.718, 4.408, 13.945], [2.884, 5.814, 10.231], [9.76, 9.804, 10.232], [5.635, 9.435, 7.621], [4.702, 1.822, 6.612], [6.578, 3.609, 8.507], [3.113, 8.473, 7.483], [3.564, 9.277, 12.727], [10.417, 8.17, 14.7], [1.97, 3.516, 8.518], [2.718, 4.169, 9.85], [10.328, 1.296, 8.695], [8.047, 4.34, 6.315], [5.466, 2.714, 9.306], [7.188, 3.207, 7.037], [5.518, 9.542, 6.008], [3.519, 2.091, 21.881], [0.018, 0.62, 23.274], [7.006, 3.954, 15.827], [7.015, 2.09, 21.886], [5.264, 4.578, 23.651], [5.27, 7.019, 23.702], [4.594, 7.698, 15.724], [5.271, 9.827, 23.647], [0.506, 0.999, 19.073], [3.558, 8.83, 17.943], [9.578, 10.326, 16.143], [3.752, 9.982, 19.556], [3.43, 3.543, 18.03], [10.425, 4.849, 19.606], [0.016, 4.618, 21.694], [0.013, 7.342, 21.889], [0.024, 9.87, 21.69], [8.869, 3.476, 20.117], [1.771, 9.825, 23.645], [2.014, 7.519, 18.282], [3.516, 4.619, 21.696], [3.6, 4.828, 19.542], [0.017, 2.093, 21.888], [7.222, 4.535, 19.48], [1.791, 8.958, 19.944], [3.517, 7.34, 21.892], [8.765, 4.578, 23.65], [5.623, 5.812, 19.316], [7.021, 7.338, 21.883], [5.044, 2.209, 18.089], [10.306, 9.755, 19.469], [0.534, 4.096, 17.914], [1.771, 1.766, 23.698], [3.52, 0.62, 23.272], [7.717, 0.28, 16.682], [8.763, 7.022, 23.709], [8.776, 5.772, 18.931], [8.396, 0.29, 18.612], [6.821, 8.902, 17.627], [3.523, 9.864, 21.691], [7.017, 5.872, 23.278], [8.765, 3.208, 22.176], [3.535, 6.182, 18.015], [5.529, 0.638, 19.468], [5.618, 4.681, 14.272], [1.236, 2.233, 16.3], [7.016, 0.622, 23.277], [8.766, 8.458, 22.174], [5.257, 8.604, 20.039], [1.764, 4.574, 23.65], [8.771, 9.831, 23.642], [5.194, 3.385, 19.988], [10.239, 1.474, 15.322], [1.766, 8.456, 22.174], [8.694, 8.69, 20.132], [5.075, 3.181, 16.048], [0.701, 1.301, 11.148], [5.265, 1.771, 23.704], [5.266, 3.21, 22.176], [5.27, 8.456, 22.175], [1.761, 7.017, 23.704], [7.018, 9.868, 21.693], [0.012, 5.87, 23.28], [6.98, 9.689, 19.556], [1.625, 6.088, 19.666], [1.768, 3.208, 22.174], [3.514, 5.87, 23.281], [1.814, 3.47, 20.091], [8.765, 1.771, 23.703], [7.018, 4.616, 21.695], [1.652, 2.364, 18.319], [3.252, 1.08, 18.45], [3.096, 4.902, 15.29], [7.282, 5.82, 16.44], [0.065, 8.323, 18.029], [10.498, 2.956, 13.808], [5.072, 5.818, 11.755], [1.423, 4.612, 16.248], [5.082, 9.647, 15.775], [6.844, 3.357, 17.888], [10.172, 5.071, 15.373], [5.687, 0.765, 16.773], [6.973, 5.816, 12.652], [7.007, 9.787, 14.947], [8.321, 2.143, 15.861], [1.411, 6.731, 16.474], [1.077, 5.49, 11.826], [8.096, 4.208, 14.049], [5.479, 7.085, 17.516], [2.931, 6.834, 14.869], [1.987, 1.97, 12.639], [9.692, 7.101, 16.372]]}, "structure_after_r2SCAN": {"cell_angstrom": [10.5, 10.5, 29.0], "elements": "Si O O O O Si Si O O O Si O Si O O Si Si O Si Si O O O O O O O Si O O Si O O O O O O O Si O Si Si O O Si O Si O O O O Si O O O O Si O O O Si O O Si O O Si O O Si Si Si O Hf Hf O O O O O O O O Hf O Hf O O O O O Hf O Hf O Hf O O O O O Hf Hf O O Hf Hf O O O O O Hf Hf O O O O Hf Hf O O O O Hf Hf O O O O Hf Hf O O Hf Hf O Hf Hf O O O Hf O O O O O O Mg Mg O O O Ce O O O Mg O Ce Mg Ce Ce", "tags": "00000101101101110010101010110010110000110110010101101101111000011010010022122212111111222121212112212111221211122211112212211211122222211221221111111111111111111111", "positions_angstrom": [[2.89, 8.423, 5.866], [7.888, 6.806, 6.215], [8.286, 2.009, 7.193], [9.665, 8.575, 5.718], [4.387, 8.602, 5.291], [6.636, 9.286, 13.352], [6.776, 9.222, 8.748], [4.243, 3.561, 9.777], [2.495, 8.564, 13.862], [8.072, 8.752, 7.884], [0.847, 8.871, 13.706], [7.707, 5.478, 10.694], [1.938, 3.24, 6.933], [3.126, -0.019, 12.104], [0.423, 8.4, 12.218], [8.238, 6.572, 9.636], [1.843, 8.073, 8.408], [3.144, 2.26, 6.454], [0.084, 8.435, 10.653], [1.388, 6.0, 6.408], [6.095, 2.076, 10.7], [4.971, 0.527, 5.701], [0.72, -0.007, 13.855], [1.742, 9.541, 5.509], [6.956, 7.691, 9.556], [8.966, 5.626, 8.403], [9.627, 7.202, 10.27], [4.369, 3.619, 14.706], [0.643, 9.047, 7.866], [0.4, 2.81, 6.629], [10.012, 0.841, 10.208], [2.182, 4.626, 6.17], [3.881, 7.963, 11.602], [3.78, 2.542, 13.641], [7.006, 9.18, 5.456], [5.868, 2.868, 6.146], [1.496, 6.551, 7.94], [10.315, 5.756, 6.111], [3.652, 6.34, 11.619], [9.96, 5.151, 12.62], [8.16, 8.385, 6.29], [7.16, 0.885, 10.993], [6.988, 0.057, 12.365], [10.125, 0.452, 6.239], [8.85, 5.644, 6.779], [1.914, 3.619, 11.171], [0.329, 9.528, 6.328], [1.589, 8.238, 9.988], [4.987, 1.571, 8.205], [6.853, 10.401, 9.755], [2.618, 6.049, 12.828], [9.874, 1.693, 7.21], [8.646, 1.492, 10.814], [7.072, 7.836, 12.826], [2.157, 7.042, 5.431], [4.974, 9.352, 13.603], [9.759, 4.134, 13.821], [2.846, 5.719, 10.255], [9.766, 9.744, 10.24], [5.635, 9.435, 7.621], [4.702, 1.822, 6.612], [6.578, 3.609, 8.507], [3.113, 8.473, 7.483], [3.607, 9.104, 12.722], [10.514, 7.921, 14.698], [1.97, 3.516, 8.518], [2.733, 4.082, 9.861], [10.328, 1.296, 8.695], [8.047, 4.34, 6.315], [5.498, 2.686, 9.312], [7.188, 3.207, 7.037], [5.518, 9.542, 6.008], [3.658, 1.768, 21.766], [0.157, 0.298, 23.159], [7.126, 3.639, 15.725], [7.153, 1.768, 21.77], [5.403, 4.255, 23.536], [5.408, 6.697, 23.586], [4.727, 7.374, 15.597], [5.409, 9.505, 23.532], [0.626, 0.674, 18.885], [3.686, 8.551, 17.794], [9.701, 10.091, 16.098], [3.885, 9.67, 19.442], [3.561, 3.257, 17.929], [10.562, 4.543, 19.505], [0.154, 4.296, 21.579], [0.152, 7.019, 21.773], [0.163, 9.547, 21.574], [9.005, 3.174, 19.995], [1.91, 9.502, 23.53], [2.148, 7.221, 18.174], [3.655, 4.297, 21.58], [3.732, 4.531, 19.434], [0.156, 1.771, 21.772], [7.361, 4.217, 19.382], [1.928, 8.646, 19.814], [3.656, 7.017, 21.776], [8.904, 4.256, 23.534], [5.76, 5.49, 19.194], [7.16, 7.015, 21.767], [5.161, 1.909, 18.021], [10.435, 9.447, 19.373], [0.637, 3.792, 17.802], [1.91, 1.444, 23.582], [3.658, 0.298, 23.157], [7.828, 0.001, 16.608], [8.902, 6.7, 23.594], [8.912, 5.468, 18.798], [8.508, 0.006, 18.538], [6.955, 8.619, 17.5], [3.662, 9.542, 21.575], [7.156, 5.549, 23.163], [8.904, 2.886, 22.061], [3.674, 5.904, 17.919], [5.648, 0.329, 19.383], [5.704, 4.455, 14.202], [1.383, 1.986, 16.157], [7.155, 0.3, 23.161], [8.905, 8.135, 22.058], [5.386, 8.282, 19.9], [1.903, 4.252, 23.534], [8.91, 9.508, 23.526], [5.339, 3.077, 19.879], [10.331, 1.227, 15.258], [1.905, 8.133, 22.058], [8.824, 8.374, 20.009], [5.194, 2.895, 15.942], [0.785, 1.166, 11.088], [5.404, 1.449, 23.589], [5.405, 2.888, 22.061], [5.409, 8.134, 22.06], [1.9, 6.694, 23.588], [7.156, 9.545, 21.578], [0.151, 5.548, 23.164], [7.11, 9.384, 19.46], [1.758, 5.788, 19.55], [1.906, 2.886, 22.059], [3.653, 5.547, 23.166], [1.926, 3.152, 19.966], [8.904, 1.448, 23.588], [7.157, 4.293, 21.579], [1.786, 2.063, 18.2], [3.379, 0.783, 18.358], [3.172, 4.581, 15.179], [7.446, 5.529, 16.293], [0.177, 8.0, 17.933], [10.575, 2.708, 13.71], [5.071, 5.634, 11.764], [1.491, 4.262, 16.116], [5.169, 9.346, 15.754], [6.964, 3.074, 17.77], [10.222, 4.785, 15.26], [5.804, 0.481, 16.705], [6.986, 5.64, 12.642], [7.113, 9.548, 14.863], [8.409, 1.878, 15.753], [1.5, 6.389, 16.394], [1.118, 5.357, 11.796], [8.148, 3.906, 13.913], [5.622, 6.777, 17.408], [3.022, 6.542, 14.823], [2.062, 1.792, 12.597], [9.785, 6.754, 16.348]]}, "run_times": ["melt and quench of 2 cells with the learned potential PET-MAD, 64 runs (164 atoms): 2,116 to 5,305 s each on 4 vCPUs (AMD EPYC, Intel Xeon).", "r²SCAN relaxation, 128 runs (164 atoms): 418 to 20,547 s each on 16 vCPUs (AMD EPYC, Intel Xeon).", "HSE06 single point, 4 runs (164 atoms): 503 to 865 s each on 16 vCPUs (AMD EPYC, Intel Xeon)."]}